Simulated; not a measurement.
{"formula": "BaNiUS4", "space_group": "P-1", "property": "band gap", "method": {"name": "HSE06, without phonons or spin–orbit coupling", "program": "dft", "known_error": "We have no test on such magnets, and in our tests on four magnetic dioxides of actinides HSE06 missed the measured gap by 0.3 eV on average."}, "notes": ["The least direct gap is taken within one spin.", "HSE06 can open a false gap in a magnetic chalcogenide, pnictide or intermetallic compound of V, Cr, Fe, Co or Ni that is really a metal, or make a real gap far too wide: in one of our tests three times the measured one.", "HSE06 with spin–orbit coupling isn't set up here for magnets.", "Spin–orbit coupling, which is left out, splits a partly filled f shell, and may change this gap markedly.", "Coordinates of k are in the reciprocal axes of the conventional cell.", "The remaining notes are on the crystal's structure and ground state.", "A partly filled 5f shell has several states in r²SCAN, and a calculation can end in one that is up to 0.1 eV per atom above the lowest, with another gap and another ranking of the magnetic orders. An order of the 5f electrons can distort a crystal far more here than it really does: in our tests it strained a cubic one by 3.5%.", "The ground state's moments on uranium are the spins alone, without the orbital moments that spin–orbit coupling brings. The real moments on uranium, and their order, may be quite different, or they may vanish.", "r²SCAN puts the filled 5f levels of uranium too high and the empty ones too low, so the real gap may be much wider than r²SCAN's.", "The ground state's two gaps alone don't show whether spin–orbit coupling has inverted the bands.", "r²SCAN can choose the wrong magnetic order, or give one to a crystal that really has none."], "structure": {"cell": {"a": 6.289, "b": 6.503, "c": 8.532, "alpha": 88.52, "beta": 70.78, "gamma": 84.28}, "sites": [["Ba", "2i", 0.2502, 0.2485, 0.4369], ["Ni", "2i", 0.2254, 0.7423, 0.1796], ["U", "2i", 0.2339, 0.2104, 0.9377], ["S", "2i", 0.0059, 0.5026, 0.7978], ["S", "2i", 0.0336, 0.9858, 0.7742], ["S", "2i", 0.4222, 0.7469, 0.3515], ["S", "2i", 0.443, 0.7835, 0.9209]], "relaxed_in": "r²SCAN", "starting_structure": "a calculated one from the Alexandria database"}, "values": {"band_gap_eV": 1.49, "gap_type": "between opposite spins", "valence_top_at": "Γ", "conduction_bottom_at": "zone-boundary point k = (0, 0.5, 0)", "least_direct_gap_eV": 1.66, "least_direct_gap_at": "Γ", "band_gap_with_spin_orbit_eV": null}, "ground_state": {"method": "r²SCAN", "program": "dft", "energy_above_hull_meV_per_atom": 59, "band_gap_eV": 0.2, "band_gap_with_spin_orbit_eV": 0.14, "magnetic_order": "ferrimagnetic"}, "notes_on_the_results": {"notes": ["The valence top is in the spin of the positive moments, and the conduction bottom in the other.", "The remaining notes are on the crystal's structure and ground state.", "The crystal's relaxation began in space group P2_1/m with 14 atoms in the primitive cell, and didn't keep that symmetry."]}, "run_times": {"this_property": ["HSE06 single point with band energies, 2 runs (14 atoms, 32 k-points, bands at 9 k-points, spin-polarised): 12 to 49 min each on 16 vCPUs.", "PBEsol+U single point, 2 runs (14 atoms, 12 k-points, spin-polarised): 33 s to 5.5 min each on 4 vCPUs (Intel Xeon).", "PBEsol+U search for the lowest filling of the orbitals (14 atoms, 12 k-points, spin-polarised, light settings): 4.8 min on 4 vCPUs (Intel Xeon).", "Together these used 17 vCPU-hours."]}}